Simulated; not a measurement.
{"formula": "Cs2NaCeF6", "space_group": "Fm-3m", "property": "Bader charges", "method": {"name": "r²SCAN+U (U = 1 eV on Ce), with Bader's analysis of the density", "program": "our DFT code", "known_error": "In our tests on over 100 crystals, our DFT code's and VASP's mean charges of an element differed by 0.01 e in the median, and by about 0.3 e at most, in perchlorates, where our DFT code's match a calculation with all the electrons."}, "notes": ["A Bader charge is not an oxidation state: in a salt it's usually smaller, and in an alloy it also counts how the atoms share the space.", "Our own script averages the atoms' charges, and gives any maximum of the density on a bond between two like atoms of a non-metal or metalloid to those atoms.", "The remaining notes are on the crystal's structure and ground state.", "In our tests on UO₂, CeO₂ and CeF₃, the gap in r²SCAN+U was about 1 to 3 eV too narrow (against the measured gaps in Chen and Kaltsoyannis, J. Phys. Chem. C 126, 11426, 2022; Lukens et al., Chemical Science, 2023; and Itoh et al., Journal of Luminescence, 2009).", "r²SCAN+U can choose the wrong magnetic order, or give one to a crystal that really has none."], "caution": "The crystal's structure or ground state is in some doubt; see the notes after the results.", "values": {"mean_charges_e": {"Cs": 0.91, "Na": 0.91, "Ce": 2.27, "F": -0.83}, "mean_basin_volumes_Å3": {"Cs": 34.1, "Na": 8.1, "Ce": 17.5, "F": 16.9}}, "structure": {"cell": {"a": 9.205}, "sites": [["Cs", "8c", 0.25, 0.25, 0.25], ["Na", "4a", 0, 0, 0], ["Ce", "4b", 0.5, 0.5, 0.5], ["F", "24e", 0.2507, 0, 0]], "relaxed_in": "r²SCAN+U (U = 1 eV on Ce)", "starting_structure": "a calculated one from the Materials Project"}, "ground_state": {"method": "r²SCAN+U", "program": "our DFT code", "energy_above_hull_meV_per_atom": 3, "magnetic_order": "ferromagnetic", "kind_of_order_is_decided_in_this_method": false}, "notes_on_the_results": {"notes": ["The remaining notes are on the crystal's structure and ground state.", "The magnetic order is undecided, since the lowest states are too close to rank with confidence."]}, "run_times": {"this_property": ["Our DFT code, r²SCAN+U single point with Bader charges (10 atoms, 6×6×6 k-mesh, spin-polarised): 31 s on 4 vCPUs (Intel Xeon)."]}}